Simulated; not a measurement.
{"material": "amorphous Ge₂₂Te₄₃S₃₅", "family": "infrared chalcogenide glasses", "design": {"base": "Te", "second": "Ge", "second_percent": 22, "third": "S", "third_percent": 35, "fourth": null, "fourth_percent": 0}, "nominal_atomic_percent": {"Ge": 22.0, "S": 35.0, "Te": 43.0}, "method": "One cell of this glass, which learned potentials quenched from the melt and DFT then relaxed. One cell's values scatter about the glass's. The melts were cooled under a load, which was chosen to bring six trial glasses near their measured densities. So fast a quench leaves more disorder than a real glass has, and the composition may really crystallise or unmix. VASP then calculated the cells in r²SCAN+rVV10 at one k-point, without spin. A cell counts as relaxed if no force is over 0.15 eV/Å. A learned potential proposes how the ions follow a strain or a field, and directions in which it slides are pinned. That can leave one cell's modulus a fifth too high. The moduli are Voigt's averages, an upper bound. Neighbours are counted within 0.4 Å of the sum of their covalent radii but not across four-membered rings, and their means are over the atoms. The mean bond length averages each kind of bond's median. The formation energy is from the elements' crystals and molecules, whose runs had their own cutoff and k-meshes, with no correction. The electrons' responses are plain r²SCAN's. The spectrum is of independent electrons on a finer mesh, with the empty bands raised by HSE06's shift. Tauc's line is fitted where α is 100,000 to 400,000 per cm. The index is at 1550 nm, from that spectrum alone. The index leaves out the defects' absorption, below the Tauc gap or under 0.25 eV in r²SCAN. A nearly gapless cell's index can be a fifth from the others'.", "check_against_measurements": {"summary": "Against measurements on chalcogenide films and glasses, this method's mean error, and its root-mean-square error in a change, were: density 3% low and 4% (32 cases, and 1 with no value); Young's modulus 14% low and 20% (32 cases); index 7% high and 11% (18 cases); dielectric constant κ 4% high and 24% (8 cases, and 2 with no value); Tauc gap 22% low and 29% (27 cases). Over amorphous materials of all sorts, they were 1% high and 2% for 50 bond lengths, and 1% high and 13% for 53 coordination numbers. Between like materials the Tauc gap did no better than predicting no change. There were too few cases to judge dielectric constant κ. No formation energy or thermal conductivity was compared.", "properties": {"density": {"bar": "met", "least_change_taken_as_resolved": "10%"}, "Young's modulus": {"bar": "missed, with an error in a change of 20%, against a bar of 13% and 44% for predicting no change", "least_change_taken_as_resolved": "22%"}, "refractive index": {"bar": "missed, with an error in a change of 11%, against a bar of 3.5% and 22% for predicting no change", "least_change_taken_as_resolved": "13%"}, "mean bond length": {"bar": "missed, with an error in a change of 2.7% among films, against a bar of 2% and 22% for predicting no change", "least_change_taken_as_resolved": "4%"}, "mean coordination number": {"bar": "missed, with an error in a change of 13% (15% among films), against a bar of 10% and 69% for predicting no change", "least_change_taken_as_resolved": "17%"}}, "failed": {"Tauc gap, between like materials": "an error in a change of 29%, against a bar of 9% and 24% for predicting no change"}}, "caution": "Some of these results are doubtful; see the notes after them.", "atoms_in_the_cell": {"Ge": 22, "S": 35, "Te": 43}, "density_g_per_cm3": 4.307, "youngs_modulus_gpa": 20.451, "mean_coordination": 2.46, "mean_bond_length_angstrom": 2.453, "formation_energy_ev_per_atom": -0.115, "bulk_modulus_gpa": 14.866, "shear_modulus_gpa": 8.047, "failures": [], "structure_from_the_learned_potential": {"cubic_cell_side_angstrom": 14.593, "positions_angstrom": {"Ge": [[6.821, 3.734, 4.543], [1.564, 2.877, 11.589], [14.226, 5.481, 10.548], [10.279, 11.169, 9.401], [8.972, 2.835, 7.546], [14.342, 10.737, 8.356], [4.472, 2.471, 13.402], [12.08, 3.183, 8.844], [5.145, 1.454, 2.686], [9.128, 7.872, 9.7], [12.637, 11.923, 7.063], [11.313, 0.551, 6.803], [5.341, 0.753, 6.258], [3.249, 14.449, 11.434], [2.329, 11.818, 9.344], [9.567, 3.111, 2.349], [5.083, 11.496, 11.223], [12.087, 0.784, 3.332], [5.532, 3.801, 7.689], [2.496, 4.832, 8.891], [12.412, 8.211, 9.486], [7.297, 6.245, 11.273]], "S": [[0.376, 11.46, 10.375], [3.029, 4.064, 12.771], [4.951, 1.291, 11.524], [14.228, 3.897, 12.127], [8.641, 4.674, 3.67], [1.653, 11.329, 7.272], [7.309, 1.67, 5.195], [1.858, 2.726, 9.403], [3.671, 12.628, 12.626], [5.131, 3.673, 3.048], [11.953, 10.128, 10.507], [10.76, 7.389, 8.285], [12.638, 1.506, 10.208], [9.505, 0.51, 8.025], [10.086, 3.786, 9.513], [10.672, 14.413, 4.783], [6.464, 5.185, 6.177], [2.915, 13.966, 9.279], [11.635, 2.97, 3.288], [6.957, 2.46, 8.711], [13.036, 14.004, 7.661], [12.861, 7.029, 11.331], [10.543, 11.217, 7.182], [12.18, 2.604, 6.681], [13.572, 4.835, 8.541], [7.397, 6.66, 9.067], [14.1, 8.508, 8.07], [4.135, 0.247, 4.244], [3.786, 10.248, 9.914], [1.674, 6.321, 10.35], [1.404, 0.77, 12.354], [9.271, 7.2, 11.827], [4.015, 2.627, 6.608], [4.657, 5.082, 9.292], [8.417, 9.99, 9.653]], "Te": [[5.154, 7.463, 12.17], [6.632, 13.009, 9.74], [12.108, 9.415, 3.953], [10.352, 6.933, 0.971], [1.272, 3.226, 1.058], [6.56, 3.802, 14.294], [10.473, 12.06, 13.022], [7.607, 7.612, 0.984], [3.555, 0.88, 0.693], [7.837, 0.874, 2.293], [14.573, 0.406, 4.092], [0.188, 11.095, 13.855], [2.481, 8.154, 7.014], [10.282, 13.454, 10.65], [12.776, 1.185, 13.959], [7.988, 12.424, 14.144], [2.959, 6.617, 3.194], [4.241, 6.955, 0.675], [0.625, 8.113, 3.201], [6.121, 12.444, 3.735], [11.447, 14.131, 1.124], [7.611, 8.341, 3.648], [6.389, 9.899, 12.839], [6.509, 9.546, 7.005], [9.87, 4.312, 0.049], [13.153, 8.894, 14.443], [13.587, 5.066, 0.698], [0.869, 7.077, 14.207], [2.282, 11.284, 3.25], [1.102, 2.896, 3.713], [10.997, 2.081, 11.932], [1.954, 5.516, 6.447], [13.515, 11.684, 4.642], [5.933, 12.312, 7.133], [4.557, 11.099, 1.719], [11.024, 10.168, 1.557], [13.453, 6.01, 3.277], [7.614, 0.64, 14.138], [8.446, 10.95, 3.56], [0.527, 12.639, 1.526], [2.822, 9.229, 14.336], [7.3, 3.675, 11.612], [4.512, 8.796, 5.24]]}}, "structure_relaxed_by_dft": {"cubic_cell_side_angstrom": 14.681, "positions_angstrom": {"Ge": [[6.912, 3.704, 4.537], [1.567, 2.856, 11.603], [14.314, 5.491, 10.671], [10.354, 11.23, 9.517], [8.981, 2.786, 7.538], [14.427, 10.83, 8.429], [4.528, 2.496, 13.381], [12.091, 3.193, 8.917], [5.235, 1.443, 2.57], [9.2, 7.936, 9.826], [12.7, 11.982, 7.151], [11.383, 0.537, 6.835], [5.383, 0.689, 6.184], [3.346, 14.61, 11.375], [2.339, 11.963, 9.329], [9.554, 3.113, 2.32], [5.102, 11.583, 11.196], [12.195, 0.761, 3.314], [5.507, 3.705, 7.67], [2.501, 4.823, 8.951], [12.56, 8.3, 9.684], [7.278, 6.32, 11.32]], "S": [[0.411, 11.619, 10.421], [3.044, 4.057, 12.763], [5.039, 1.384, 11.471], [14.327, 3.872, 12.223], [8.695, 4.706, 3.67], [1.613, 11.45, 7.277], [7.396, 1.632, 5.161], [1.823, 2.721, 9.404], [3.728, 12.789, 12.583], [5.259, 3.646, 2.984], [12.057, 10.242, 10.642], [10.905, 7.406, 8.518], [12.662, 1.544, 10.295], [9.547, 0.465, 8.022], [10.06, 3.774, 9.521], [10.784, 14.48, 4.796], [6.454, 5.119, 6.179], [2.986, 14.099, 9.226], [11.635, 2.934, 3.248], [6.934, 2.347, 8.664], [13.078, 14.074, 7.759], [13.099, 7.14, 11.546], [10.606, 11.264, 7.294], [12.264, 2.6, 6.752], [13.553, 4.906, 8.677], [7.507, 6.689, 9.11], [14.216, 8.58, 8.211], [4.22, 0.214, 4.097], [3.797, 10.366, 9.863], [1.698, 6.296, 10.443], [1.475, 0.746, 12.36], [9.208, 7.305, 11.977], [4.005, 2.558, 6.536], [4.686, 5.057, 9.263], [8.472, 10.051, 9.751]], "Te": [[5.076, 7.44, 12.177], [6.717, 13.023, 9.722], [12.239, 9.4, 4.102], [10.327, 6.922, 1.03], [1.323, 3.11, 1.019], [6.595, 3.826, 14.312], [10.382, 12.069, 13.146], [7.741, 7.927, 1.033], [3.711, 0.814, 0.562], [7.922, 0.77, 2.312], [14.669, 0.506, 4.19], [0.281, 11.376, 14.085], [2.504, 8.208, 7.124], [10.377, 13.5, 10.788], [12.778, 1.384, 14.072], [7.829, 12.491, 14.104], [2.808, 6.09, 3.505], [3.626, 6.494, 0.825], [0.55, 7.758, 3.657], [6.294, 12.62, 3.587], [11.68, 14.144, 1.066], [7.659, 8.566, 3.731], [6.215, 9.865, 12.889], [6.56, 9.529, 7.064], [9.921, 4.383, 0.038], [13.028, 9.33, 14.455], [13.905, 5.161, 0.596], [1.202, 7.46, 14.637], [2.394, 11.322, 3.249], [1.283, 3.048, 3.676], [11.018, 2.196, 12.01], [1.721, 5.616, 6.626], [13.584, 11.722, 4.731], [6.028, 12.326, 7.118], [4.613, 11.252, 1.614], [11.237, 10.303, 1.697], [13.38, 5.786, 3.219], [7.669, 0.581, 14.198], [8.669, 11.113, 3.752], [0.663, 12.965, 1.864], [2.656, 9.931, 14.011], [7.428, 3.759, 11.696], [4.578, 8.712, 5.357]]}}, "notes_on_the_results": {"known_limit": "A later test found that the cells of amorphous Ge₂₂Te₄₃S₃₅ have partly unmixed. On average, Te is 67% of the atoms in a cell's richer half and 22% in the other, where a random mix would give about 51% and 35%. The means over the cells may therefore depend on their size, and needn't be a uniform film's. "}, "run_times": ["melt and quench on a learned NEP in LAMMPS, and an anneal on PET-MAD-S 1.6, 6 runs (100 atoms): 1,112 to 1,171 s each on 4 vCPUs (AMD EPYC).", "r²SCAN+rVV10 relaxation in VASP, 6 runs (100 atoms): 640 to 2,071 s each on 16 vCPUs (AMD EPYC, Intel Xeon).", "r²SCAN response to a field in VASP, with no result: 148 s on 16 vCPUs (AMD EPYC).", "r²SCAN+rVV10 elastic constants in VASP, 6 runs (100 atoms): 865 to 2,095 s each on 16 vCPUs (AMD EPYC, Intel Xeon).", "HSE06 levels in VASP, 4 runs (100 atoms): 163 to 359 s each on 16 vCPUs (AMD EPYC).", "r²SCAN optical spectrum in VASP, 4 runs (100 atoms): 491 to 1,367 s each on 16 vCPUs (AMD EPYC, Intel Xeon).", "r²SCAN response to a field in VASP, 3 runs (100 atoms): 2,900 to 4,279 s each on 16 vCPUs (AMD EPYC, Intel Xeon).", "r²SCAN+rVV10 force constants in VASP, 2 runs (100 atoms): 846 to 888 s each on 16 vCPUs (AMD EPYC)."]}